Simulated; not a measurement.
{"step": "Ru(cyclo[CH2CHCHCHCHCH])(PhEt)* → Ru(PhEt)* + cyclo[CH2CHCHCHCHCH]*", "abbreviations": {"PhEt": "ethylbenzene, C8H10"}, "face": "Ru(10-15)", "about": "Part of a network of reactions for the thermal atomic layer deposition of Ru on itself. The slab was cut from the crystal at rev-vdW-DF2's lattice (a = 2.711, c = 4.276 Å), and is 7.2 Å thick, with its lowest 50% of atoms held. It has narrow (0001) terraces, between steps of both close-packed sorts. In rev-vdW-DF2's tests of this slab with Cl, CO and an adatom, a finer k-mesh than the energies' moved an energy of adsorption by up to 0.01 eV (0.6%), a wider cell (where the site was the same) by 0.01 eV (0.6%), and more held layers by 0.13 eV (7.0%), where the percentages are of those energies' mean size.", "method": "Plane-wave PAW DFT in our DFT code. rev-vdW-DF2 made the structures and vibrations, from starts that learned potentials proposed, and r²SCAN+rVV10, optB88-vdW and RPBE are single points on those structures. optB88-vdW is close kin to rev-vdW-DF2, so their agreement shows little, and RPBE has no dispersion, so it binds large fragments too weakly. A star marks what is adsorbed. Each fragment is alone in its cell on a clean face, where a film that grows is crowded and rough. Energies are electronic, with no zero-point energy unless they say so. The slab is Ru100, with its lowest 50 atoms held, in a cell of 1.69 nm² by 25 Å, with a dipole correction. Its k-mesh is 2×2 shifted for structures and 2×2 shifted for energies, which are extrapolated from a Gaussian smearing of 0.2 eV. Each energy had a search for lower electronic states. rev-vdW-DF2's also tested for a magnet, and the other methods have spin only where it found one. Wavenumbers are with the slab held still, so by the reduced mass the stretch of a bond to one of its atoms is too low, by up to about half where that atom is much the lighter. Reactants and products are each at their lowest found, and apart, from runs that aren't among those timed here. Atoms count as bonded within 1.22 times the sum of their covalent radii plus 0.1 Å, and hollows of different stacking aren't told apart.", "search": "The learned potential PET-MAD began 32 scans, and refined the lowest, which it also tried at 24 other places. Another learned potential climbed from 32 copies of the lowest tops. A second search began from a low pose of Ru(cyclo[CH2CHCHCHCHCH])(PhEt)* that DFT had relaxed. DFT tried 5 of the lowest paths, and a lower one may exist. Moves between sites and conformers are taken to be faster than the step. One calculator jumped between all these structures, which is the likely cause of any warning on its trajectory's energy.", "known_errors": ["Against 15 barriers of small molecules on Ru, Rh, Ir and NiAl, derived from measurements (three are those of functionals that match molecular beams, one of them RPBE), the mean absolute error was 0.41 eV (46% of the mean size) in rev-vdW-DF2, 0.50 (55%) in r²SCAN+rVV10, 0.35 (39%) in optB88-vdW and 0.16 (18%) in RPBE. On average rev-vdW-DF2 put the 7 from the gas 0.56 eV (77%) too low, the 5 splittings on the surface 0.29 eV (31%) too low and the 3 recombinations 0.28 eV (22%) too high. In rev-vdW-DF2, 29 differences between them of over 0.2 eV (0.87 on average) were 58% off, and 86% had the right sign. So rev-vdW-DF2 missed our pass mark (0.2 eV and 25%, with differences under 50% off and 85% right in sign). RPBE met it. Trends between faces are barely tested. No measured case had a halogen, a precursor or a large ligand, or was on Mo or a silicide.", "In all 26 whole reactions that were checked against tabulated enthalpies (of metal halides, carbonyls and RuO₄), all four methods put the way from the gaseous precursor to the film too far uphill, by a mean 1.6 to 1.9 eV a molecule (47% to 57% of the mean size). Their spread doesn't show this error, and how it's shared among the steps is unknown.", "A random 162 steps were searched again on PET-MAD alone, about three times as hard and from another seed. In rev-vdW-DF2 its top was over 0.1 eV lower (about 14% of a typical barrier) in 24, and that much higher in 11. Only 10 of the lower ones were converged saddles that lead to the products, and those were at most 0.5 eV lower.", "As a test of the program alone, VASP made r²SCAN+rVV10 single points on the same structures for 1099 steps of smaller fragments without spin. Its barriers differed from our DFT code's by a mean 0.004 eV (0.6% of their mean size), and by at most 0.03."], "outcome": "The top is a saddle that was converged on DFT's forces, with a negative curvature along its mode. DFT relaxations from its two sides gave the structures before and after it. Those could stop at 0.05 eV/Å, so either may be a shelf and no true minimum.", "top_above_the_reactants_eV": {"rev-vdW-DF2": 0.26, "r²SCAN+rVV10": 0.33, "optB88-vdW": 0.19, "RPBE": 0.13, "range": "0.20 eV, 88% of their mean size (0.14 eV without RPBE)"}, "reaction_energy_eV": {"rev-vdW-DF2": -0.79, "r²SCAN+rVV10": -0.9, "optB88-vdW": -0.88, "RPBE": -1.21, "range": "0.42 eV, 44% of their mean size (0.11 eV without RPBE)", "signs": "agree"}, "rates": {"about": "By transition-state theory, at kT/h over the highest in free energy of the top and the two sides, with no tunnelling, diffusion or count of equivalent paths. Where two fragments meet, a constant is per site, and is to be multiplied by both coverages. The adsorbate's atoms vibrate harmonically on a rigid slab, with imaginary modes and those under 50 cm⁻¹ raised to that, which understates the entropy of what is loosely bound.", "°C": [200, 300, 400], "forward": {"rev-vdW-DF2_zero_point_change_to_the_top_eV": 0.02, "rev-vdW-DF2_prefactor_over_the_top_at_300_°C_per_s": "4.7e+12", "log10_rate_constant_per_s": {"rev-vdW-DF2": [9.7, 10.2, 10.6], "r²SCAN+rVV10": [9.0, 9.6, 10.1], "optB88-vdW": [10.5, 10.9, 11.2], "RPBE": [11.1, 11.4, 11.6], "range": [2.1, 1.8, 1.5], "range_without_RPBE": [1.5, 1.3, 1.1]}}, "backward": {"rev-vdW-DF2_zero_point_change_to_the_top_eV": -0.06, "rev-vdW-DF2_prefactor_over_the_top_at_300_°C_per_s": "7.7e+11", "log10_rate_constant_per_s": {"rev-vdW-DF2": [1.3, 3.2, 4.5], "r²SCAN+rVV10": [-0.6, 1.6, 3.1], "optB88-vdW": [1.1, 3.0, 4.4], "RPBE": [-1.8, 0.6, 2.3], "range": [3.1, 2.6, 2.2], "range_without_RPBE": [1.9, 1.6, 1.4]}}}, "in_rev-vdW-DF2": {"apart": {"Ru(cyclo[CH2CHCHCHCHCH])(PhEt)*": "Ru to 5 Ru; C to 1 Ru (×9); C to 2 Ru", "Ru(PhEt)*": "Ru to 5 Ru; C to 1 Ru (×4)", "cyclo[CH2CHCHCHCHCH]*": "C to 1 Ru (×4)"}, "along_the_path": {"before": {"eV_against_the_top_on_the_structures_mesh": -0.25, "parting_Ru1–C24_Å": 2.45, "bonded": "Ru to 5 Ru; C to 1 Ru (×9); C to 2 Ru"}, "top": {"eV_against_the_top_on_the_structures_mesh": 0.0, "parting_Ru1–C24_Å": 3.15, "bonded": "Ru to 5 Ru; C to 1 Ru (×8); C to 2 Ru (×2)"}, "after": {"eV_against_the_top_on_the_structures_mesh": -0.61, "parting_Ru1–C24_Å": 4.29, "bonded": "Ru to 5 Ru; C to 1 Ru (×8); C to 2 Ru"}}, "at_the_top": {"bonds_to_the_slab_Å": {"Ru1–Ru(s)": [2.52, 2.54, 2.61, 2.61, 2.66], "C9–Ru(s)": [2.22], "C10–Ru(s)": [2.31], "C12–Ru(s)": [2.22], "C14–Ru(s)": [2.29], "C18–Ru(s)": [2.29], "C20–Ru(s)": [2.46, 2.51], "C22–Ru(s)": [2.1], "C24–Ru(s)": [2.52, 2.53], "C29–Ru(s)": [2.19], "C31–Ru(s)": [2.18]}, "own_bonds_Å": {"C2–C6": 1.53, "C6–C9": 1.51, "C9–C10": 1.47, "C10–C12": 1.46, "C12–C14": 1.43, "Ru1–C16": 2.16, "C14–C16": 1.46, "C9–C18": 1.43, "C16–C18": 1.46, "C20–C22": 1.45, "C22–C24": 1.46, "C24–C26": 1.52, "Ru1–H28": 1.98, "C26–C29": 1.52, "C20–C31": 1.44, "C29–C31": 1.48}, "bader_charge_e": -0.81, "bader_charges_e": {"Ru1": 0.16, "C2": 0.03, "C6": 0.05, "C9": -0.09, "C10": -0.12, "C12": -0.11, "C14": -0.11, "C16": -0.13, "C18": -0.12, "C20": -0.13, "C22": -0.14, "C24": -0.14, "C26": 0.05, "C29": -0.13, "C31": -0.13}, "work_function_eV": {"clean": 4.87, "with_it": 3.98}, "d_band_centre_of_the_bonded_atoms_when_clean_eV": -1.45, "largest_move_of_a_slab_atom_Å": 0.18, "wavenumbers_cm-1": "79i 53 74 80 93 114 134 141 163 169 194 209 219 234 261 305 326 336 355 366 377 454 472 475 509 524 538 545 586 621 688 718 736 737 762 772 776 802 812 848 851 864 869 888 897 915 932 934 946 957 996 1027 1035 1042 1064 1083 1111 1117 1137 1141 1197 1221 1264 1268 1290 1311 1315 1317 1342 1350 1353 1369 1381 1390 1391 1399 1430 1442 1446 2676 2781 2797 2893 2938 2973 2973 2984 2996 3004 3005 3006 3029 3045 3050 3062 3068", "structure_Å": "Ru1 0.00 0.00 0.59; C2 3.03 4.26 3.62; H3 3.09 5.32 3.92; H4 2.42 3.73 4.35; H5 4.05 3.84 3.65; C6 2.43 4.14 2.21; H7 1.45 4.65 2.18; H8 3.08 4.68 1.48; C9 2.27 2.69 1.79; C10 3.49 1.95 1.47; H11 4.44 2.48 1.61; C12 3.51 0.51 1.75; H13 4.48 0.04 1.92; C14 2.32 -0.17 2.17; H15 2.43 -1.17 2.59; C16 1.07 0.54 2.38; H17 0.40 0.17 3.17; C18 1.09 1.98 2.17; H19 0.27 2.57 2.59; C20 -2.53 -4.52 2.10; H21 -3.19 -5.25 2.58; C22 -3.00 -3.15 2.07; H23 -3.95 -2.92 2.57; C24 -2.08 -2.06 1.76; H25 -2.40 -1.09 2.18; C26 -0.63 -2.43 2.00; H27 -0.45 -2.42 3.11; H28 0.13 -1.70 1.60; C29 -0.27 -3.77 1.39; H30 0.79 -4.01 1.51; C31 -1.16 -4.87 1.84; H32 -0.73 -5.72 2.38; Ru(s) -0.77 1.15 -1.51; Ru(s) 0.58 -1.34 -1.50; Ru(s) -2.03 -1.15 -0.59; Ru(s) 1.22 2.21 -0.10; Ru(s) 2.55 -0.25 -0.11; Ru(s) 3.78 2.02 -0.83; Ru(s) -1.99 -5.76 0.03; Ru(s) -3.35 -3.38 0.02; Ru(s) -0.72 -3.60 -0.74"}}, "notes": ["Whatever has over nine atoms other than H is in a wider cell than the rest. Each energy is taken against its own cell's clean slab."], "doubts": ["Some of these results are doubtful; see the notes after them."], "notes_on_the_results": {"doubts": ["Ru(cyclo[CH2CHCHCHCHCH])(PhEt)* has a ring that lies on the slab, and holds its Ru by only one carbon, so it's well on the way to splitting.", "Ru(PhEt)* has a ring that lies on the slab, and holds its Ru by only one carbon, so it's well on the way to splitting."]}, "run_times": ["a search for a fragment's poses with the learned potential PET-MAD (132 atoms): 1,464 s on 16 vCPUs (AMD EPYC).", "a search for a step's saddles with the learned potential PET-MAD, 2 runs (132 atoms): 1,861 to 2,122 s each on 16 vCPUs (AMD EPYC, Intel Xeon).", "rev-vdW-DF2 search for a saddle and its ends in our DFT code, with the learned potential PET-MAD choosing the steps, 3 runs (132 atoms): 1,886 to 2,702 s each on 16 vCPUs (AMD EPYC, Intel Xeon).", "rev-vdW-DF2 relaxation of a slab in our DFT code (100 atoms): 60 s on 16 vCPUs (AMD EPYC).", "rev-vdW-DF2 single point on a slab in our DFT code, with a search for lower electronic states, 3 runs (100 to 132 atoms): 44 to 769 s each on 16 vCPUs (AMD EPYC).", "r²SCAN+rVV10 single point on a slab in our DFT code, with a search for lower electronic states, 2 runs (100 to 132 atoms): 226 to 497 s each on 16 vCPUs (AMD EPYC, Intel Xeon).", "optB88-vdW single point on a slab in our DFT code, with a search for lower electronic states, 2 runs (100 to 132 atoms): 54 to 291 s each on 16 vCPUs (AMD EPYC, Intel Xeon).", "RPBE single point on a slab in our DFT code, with a search for lower electronic states, 2 runs (100 to 132 atoms): 59 to 67 s each on 16 vCPUs (AMD EPYC, Intel Xeon).", "searches for saddles and their ends with a learned potential, and not DFT (132 atoms): 56 s on one shared H100.", "rev-vdW-DF2 force constants of an adsorbate by finite differences in our DFT code, 6 runs (132 atoms): 1,288 to 4,485 s each on 16 vCPUs (AMD EPYC, Intel Xeon)."]}